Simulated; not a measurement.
{"formula": "BaNi2Ga", "space_group": "R-3m", "property": "phonon-limited electrical resistivity", "method": {"name": "Harmonic phonons and their coupling to the electrons by linear response in r²SCAN, without spin–orbit coupling, and then the Boltzmann equation, whose result our own script scales to the converged plasma energy", "program": "dft", "known_error": "In our tests it gave 0.35 to 1.6 times the measured resistivities of 37 compounds, and typically 0.85 times."}, "notes": ["The mesh of phonons stands for a supercell 11 Å wide. The electrons' smearing of 0.4 eV, with which the phonons were calculated, can hide a weak charge-density wave. For the sums over the Fermi surface, the phonons and their coupling were interpolated onto a much denser mesh.", "The resistivity that is given without an axis is the inverse of the conductivity's mean over directions, the mean free path is a mean too, and the plasma energy a root mean square.", "The wire is a square one along the best of three directions at right angles, whose walls scatter every electron diffusely. Wires in other directions may differ: in our two tests on cubic metals, they gave up to 7% more in NiAl, and about twice as much in ReO₃.", "In our tests on 20 superconductors, λ in r²SCAN was typically 1.5 times the value inferred from experiment."], "caution": "Some of these results are doubtful; see the notes after them.", "structure": {"cell": {"a": 4.184, "c": 16.451}, "sites": [["Ba", "3a", 0, 0, 0], ["Ni", "6c", 0, 0, 0.1828], ["Ga", "3b", 0, 0, 0.5]], "relaxed_in": "r²SCAN", "starting_structure": "a calculated one from the Open Quantum Materials Database"}, "values": {"resistivity_300K_microohm_cm": 24, "resistivity_by_axis_300K_microohm_cm": {"a": 17, "c": 95}, "resistivity_rise_300K_percent_per_K": 0.35, "resistivity_77K_microohm_cm": 4.5, "resistivity_of_8nm_wire_along_best_of_three_axes_300K_microohm_cm": 28, "current_weighted_mean_free_path_300K_nm": 8.1, "drude_lifetime_300K_fs": 15, "electronic_thermal_conductivity_by_wiedemann_franz_300K_W_per_m_K": 31, "plasma_energy_eV": 3.7, "plasma_energy_by_axis_eV": {"a": 4.4, "c": 1.8}, "root_mean_square_fermi_speed_1e6_m_per_s": 0.51, "states_of_both_spins_at_fermi_level_per_eV_per_atom": 0.42, "electron_phonon_coupling_lambda": 0.26, "transport_electron_phonon_coupling": 0.28, "phonon_energy_below_which_half_of_the_transport_coupling_lies_meV": 13, "phonon_energy_below_which_half_of_the_resistivity_at_77K_lies_meV": 11}, "ground_state": {"method": "r²SCAN", "program": "dft", "energy_above_hull_meV_per_atom": 0, "magnetic_order": "none"}, "notes_on_the_results": {"notes": ["The density of states is averaged over much less than 0.1 eV, and a mean over that range differs from it.", "In μΩ cm, the resistivity is 1207 times the transport coupling, λ_tr, over the square of the plasma energy in eV, times 0.97 for how fully 300 K excites the phonons, and times 1.02 for the rest: the current favours the states that scatter least, and the bands change within kT of the Fermi level. The rise with temperature and the value at 77 K are by Ziman's formula, which at 77 K lay 10 to 80% above the full Boltzmann equation in our tests.", "The mean free path isn't scaled to the converged plasma energy, and its convergence with the mesh for the Fermi surface wasn't checked. With an eighth of the points on the mesh for the Fermi surface, the resistivity comes out 1% lower, and the wire's differs by 1%. The full mesh's density of states is within 3% of the converged one. The phonons' own mesh wasn't refined. At q = (0, 0, 1.5) and q = (0.5, 0, 0.5) in the reciprocal axes of the cell that is given, where a distortion would double the primitive cell, the phonons are merely interpolated, so an instability there could be missed."]}, "run_times": {"this_property": ["r²SCAN single point (4 atoms, 128 k-points): 4 s on 4 vCPUs (AMD EPYC).", "r²SCAN relaxation (4 atoms, 500 k-points, 4 steps): 8 s on 4 vCPUs (AMD EPYC).", "r²SCAN relaxation (4 atoms, 2,560 k-points, 4 steps): 14 s on 16 vCPUs (Intel Xeon).", "r²SCAN DFPT electron–phonon coupling with its ground state, Boltzmann resistivity and Eliashberg equations (4 atoms, 432 k-points, 16-point q-mesh, 8,192-point fine k- and q-mesh): 22 min on 16 vCPUs (Intel Xeon).", "Together these used 6.0 vCPU-hours."]}}